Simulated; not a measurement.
{"series": "XPS lines: one dangling bond's passivants (at H136, a dangling bond on N, backed by two Si) in a stack of Si₃N₄ on Si(001), by the passivant", "what_changes": "the passivant. The atom with the hole differs too, as each member says", "about": "These values are gathered from the members' own records, and the series may have further members that aren't given here. A pair of members is compared in the methods that have both. The methods disagree on it if two put it in opposite orders, each by more than any stated margin, and it's otherwise too close to tell if one is within that margin. Signs are counted likewise. A percentage is null where the mean size is within the margin. Agreement between methods doesn't show that they're right.", "quantities": [{"quantity": "the change that the defect makes in an atom's Si 2p binding energy, in eV, with the defect in charge 0", "methods_and_checks": ["XPS binding energies by ΔSCF in VASP 6.6.1, with plane waves to 420 eV and PAW potentials, in the screened hybrid HSE06, the meta-GGA r²SCAN and the GGA PBEsol, each self-consistent. A binding energy is the total energy with one core electron taken from one atom, less the ground state's, with the atoms held. The valence electrons relax about the hole. The hole is spherical and has no spin, and the other core electrons are frozen, so there are no multiplets, spin–orbit splittings, satellites or widths. The structures were relaxed beforehand in our DFT code's HSE06. The runs have the one k-point (¼, ¼, ¼). The electron leaves the cell, and the hole's periodic images are removed by this study's own solution of Komsa and Pasquarello's model, with the layers' calculated optical permittivities. That leaves a lone hole at its nearest interface, with the thick layer on each side going on for ever, and with any layer of under 8.5 Å between them as it is. No layer has free carriers. The defect has the lowest form that a search found near its site, from starts that were built by rule or proposed by learned potentials. It's named as it was built, and its bonds show what it became. Only a few of the added and near atoms have a hole. Most near ones were picked for a bond to an added atom or for the largest change of their potential in our DFT code, so they aren't typical. Each charge has the spin that a search for lower electronic states found in our DFT code, and keeps it with the hole. Of the charges that stayed at the defect, those given are up to three that HSE06 has lowest as the Fermi level crosses the gap of Si, with the one at its top, and the neutral one of a bare O vacancy. None under −4 was tried, and those over +4 only for some impurities and added protons. The defect's own images are removed by that model too, with static permittivities, and its cell is lined up with the clean stack at the far atoms. Each binding energy is calculated as a difference from the same line in a gas, and put on an absolute scale by the measured Si 2p at 107.3 eV in SiH₄ (as given in Ozaki, arXiv:1607.05544, 2016). A shift uses no measured value. The valence edge of Si is its bulk's, at the layer's middle in the clean stack, in each functional's own bands, and a crystal's includes spin–orbit coupling. Its distance from this cell's last filled level is our DFT code's, with r²SCAN's for PBEsol. A measurement from the Fermi level is higher by that level's height over the edge. Against measurements, this study's HSE06 values (r²SCAN's at metals) were off on average by 0.32 eV (28.4%) in 55 shifts of atoms at interfaces or defects (with the right sign in 50 of the 51 of 0.3 eV or more), 0.33 eV (12.1%) in 16 shifts between layers (with the right sign in 16 of the 16 of 0.3 eV or more) and 0.42 eV (42% of a typical shift of 1 eV) in 38 lines counted from another element's or from a metal's Fermi level. Our marks are 25% with nine right signs in ten for each of the first two groups, and 0.5 eV for the third. By those, the first misses. Without GeO₂'s values, whose miss led us to change Ge's PAW file, the first group was 0.29 eV (26.6%) off, and the first misses. 49 more measured values have no calculated one. A measured peak's assignment to a bonding is itself often inferred, and some were measured on another shell, as Ga's and Ge's 3d. Of the shifts in the first two groups, Si's 36 were 0.20 eV (10.8%) off. As a test of the frozen core, HSE06's shifts between gas molecules were set against all-electron ΔSCF in PySCF: Si 2p was, on average over 5 shifts, 0.26 eV (12%) too large. Each value is one atom's, in one small model, and atoms of one bonding differ by a few tenths of an eV in a glass. The core is frozen but for the hole."], "members": [{"member": "a dangling bond on N, backed by two Si, with F (built at H136), at interface 2: Si189, 2.2 Å from the defect's centre, with bonds to four N", "HSE06": 0.34, "r²SCAN": 0.3, "PBEsol": 0.24}, {"member": "a dangling bond on N, backed by two Si, with O in place of the N (built at H136 and N135), 0.6 Å into the amorphous Si₃N₄ from interface 2: Si189, bonded to the added O, with bonds to three N and one O", "HSE06": 0.37, "r²SCAN": 0.38, "PBEsol": 0.35}, {"member": "a dangling bond on N, backed by two Si, with O in place of the N (built at H136 and N135), 0.6 Å into the amorphous Si₃N₄ from interface 2: Si195, bonded to the added O, with bonds to two N, one O and one Si", "HSE06": 0.51, "r²SCAN": 0.5, "PBEsol": 0.47}], "agreement": {"margin": 0.1, "all methods": {"on_each_member's_sign": {"agree": 3, "disagree": 0}, "on_each_pair's_order": {"agree": 2, "disagree": 0, "too_close_to_tell": 1}}, "r²SCAN against HSE06": {"on_each_member's_sign": {"agree": 3, "disagree": 0}, "on_each_pair's_order": {"agree": 2, "disagree": 0, "too_close_to_tell": 1}, "mean_difference": -0.0133, "mean_absolute_difference_as_percent_of_the_mean_size": 4.9, "mean_absolute_difference_in_changes_between_members_as_percent_of_their_mean_size": 29.4}, "PBEsol against HSE06": {"on_each_member's_sign": {"agree": 3, "disagree": 0}, "on_each_pair's_order": {"agree": 2, "disagree": 0, "too_close_to_tell": 1}, "mean_difference": -0.0533, "mean_absolute_difference_as_percent_of_the_mean_size": 13.1, "mean_absolute_difference_in_changes_between_members_as_percent_of_their_mean_size": 47.1}}}]}